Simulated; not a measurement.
{"formula": "MgSiN2", "space_group": "I-42d", "property": "Seebeck coefficient against doping and temperature", "of": {"carriers": "electrons"}, "method": {"name": "Boltzmann equation at a constant relaxation time, on r²SCAN's bands with spin–orbit coupling", "program": "The DFT code and BoltzTraP2 26.3.1", "known_error": "In our only tests with gaps over 1 eV in r²SCAN, on three oxides and TiCoSb, whose gaps reach 2.2 eV, it fell short of all 14 measured coefficients, typically by a third."}, "notes": ["BoltzTraP2 interpolated the bands from 174 k-points that symmetry leaves distinct, and misses further points near the edges by about 3 meV.", "Each mass is that of one parabolic band with as many electrons and the same conductivity or Seebeck coefficient.", "The values without an axis are for grains of all orientations side by side.", "While one sign of carrier conducts, the coefficient depends on how the relaxation time changes with energy, and not on its length. The second set of values has scattering in proportion to the density of states, which in doped crystals missed measurements by more, nearly always falling short, and sometimes had the wrong sign.", "The highest power factor is sought among the dopings of 10¹⁷ to 10²¹ per cm³ that give the coefficient the carriers' own sign, and leave the Fermi level within 0.5 eV of the gap.", "Doping only moves the Fermi level in the static crystal's bands, which is crude at 10²¹ per cm³. Phonon drag and polarons are left out, and whether the crystal can be so doped or so heated isn't calculated.", "The remaining notes are on the crystal's structure and ground state.", "The gap in r²SCAN is typically 20 to 30% too narrow, by our tests."], "caution": "Some of these results are doubtful; see the notes after them.", "values": {"net_doping_per_cm3": [1e+18, 1e+19, 1e+20, 1e+21], "seebeck_coefficient_microvolt_per_K": {"300 K": [-383, -194, -59, null], "600 K": [-473, -278, -109, null], "900 K": [-526, -329, -148, null]}, "seebeck_coefficient_with_scattering_by_density_of_states_microvolt_per_K": {"300 K": [-335, -154, -38, null], "600 K": [-426, -233, -77, null], "900 K": [-478, -283, -110, null]}, "seebeck_coefficient_by_axis_microvolt_per_K": {"a": {"300 K": [-383, -194, -58, null], "600 K": [-472, -277, -109, null], "900 K": [-525, -329, -148, null]}, "c": {"300 K": [-383, -194, -59, null], "600 K": [-473, -278, -110, null], "900 K": [-526, -330, -149, null]}}, "conductivity_over_relaxation_time_1e18_per_ohm_m_s": {"300 K": [0.066, 0.66, 6.4, null], "600 K": [0.065, 0.65, 6.3, null], "900 K": [0.064, 0.64, 6.3, null]}, "conductivity_over_relaxation_time_by_axis_1e18_per_ohm_m_s": {"a": {"300 K": [0.063, 0.63, 6.1, null], "600 K": [0.062, 0.62, 6.0, null], "900 K": [0.061, 0.61, 5.9, null]}, "c": {"300 K": [0.072, 0.72, 7.0, null], "600 K": [0.071, 0.71, 7.0, null], "900 K": [0.07, 0.7, 6.9, null]}}, "fermi_level_above_the_conduction_band_bottom_eV": {"300 K": [-0.05, 0.02, 0.18, null], "600 K": [-0.15, -0.03, 0.17, null], "900 K": [-0.28, -0.09, 0.15, null]}, "conductivity_mass_in_electron_masses": {"300 K": [0.43, 0.43, 0.44, null], "600 K": [0.43, 0.43, 0.44, null], "900 K": [0.44, 0.44, 0.45, null]}, "seebeck_mass_in_electron_masses": {"300 K": [0.42, 0.42, 0.43, null], "600 K": [0.43, 0.43, 0.43, null], "900 K": [0.43, 0.43, 0.43, null]}, "highest_power_factor_over_relaxation_time_1e10_W_per_m_K2_s": {"300 K": 2.7, "600 K": 7.7, "900 K": 14}, "doping_at_that_power_factor_per_cm3": {"300 K": 3e+19, "600 K": 7e+19, "900 K": 1e+20}, "seebeck_coefficient_at_that_power_factor_microvolt_per_K": {"300 K": -129, "600 K": -130, "900 K": -133}, "gap_of_these_bands_eV": 4.05}, "structure": {"cell": {"a": 4.592, "c": 8.012}, "sites": [["Mg", "4a", 0, 0, 0], ["Si", "4b", 0, 0, 0.5], ["N", "8d", 0.3126, 0.25, 0.125]], "relaxed_in": "r²SCAN", "starting_structure": "a calculated one from the Materials Project"}, "ground_state": {"method": "r²SCAN", "program": "dft", "energy_above_hull_meV_per_atom": 33, "magnetic_order": "none"}, "notes_on_the_results": {"notes": ["The bands have a gap of 4.05 eV, against a gap of 4.05 eV without spin–orbit coupling.", "Within 0.3 eV of their bottom, the conduction bands have minima at Γ (one valley).", "A null Seebeck coefficient at one doping is where the Fermi level would lie over 0.5 eV beyond the gap, which wasn't calculated.", "The remaining notes are on the crystal's structure and ground state.", "The crystal lies 33 meV per atom above another structure of this formula, one from the Materials Project in space group Pna2_1."]}, "run_times": {"this_property": ["r²SCAN+SOC single point with band energies, 2 runs (8 atoms, 5×5×5 k-mesh): 6 s (bands at 50 k-points) and 11 s (bands at 139 k-points) on 16 vCPUs (AMD EPYC).", "r²SCAN+SOC single point with band energies (8 atoms, 5×5×5 k-mesh, bands at 25 k-points): 11 s on 4 vCPUs (AMD EPYC).", "BoltzTraP2, band interpolation and Boltzmann transport (8 atoms, 14 bands, 174 irreducible k-points): 12 s on 4 vCPUs (AMD EPYC).", "BoltzTraP2, band interpolation and search for valleys (8 atoms, 14 bands, 174 irreducible k-points): 4 s on 4 vCPUs (AMD EPYC).", "Together these used 6.3 vCPU-minutes."]}}